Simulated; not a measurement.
{"material": "I4/mcm Mo₅Si₃(100) on Fm-3m ThGe(100)", "family": "joints between two conductors", "design": {"substrate": "ThGe", "film": "Mo5Si3", "fit": 1}, "method": "One abrupt interface between two stoichiometric slabs in vacuum, at 0 K, with the film strained to the substrate. Indices are on the axes of each space group's standard setting. Each crystal was relaxed beforehand in r²SCAN+rVV10 in VASP. The learned potential PET-MAD ranked its faces and endings, and with D3 chose the arrangement, and but for magnetic metals and some other magnets set the film's thinning and inner displacements and each slab's far face, which DFT holds as they are. r²SCAN+rVV10 in our DFT code (PAW, 480 eV, dipole correction) relaxed up to 6 Å on each side of the interface, and the same atoms of each slab alone, for up to three pairs of endings. The values are those of the pair with the highest work of separation less the cost of its two cuts, which is the potential's less what the bare slabs gain in DFT.", "check_against_measurements": {"summary": "The works were compared with published values for 30 pairs. The 6 pairs of solid elements, whose values rest on estimated surface energies, were 0.27 J/m² off (root mean square), but the 24 of a metal on a carbide, nitride or boride, mostly measured as liquid drops and then raised by 28% (the median by which the solid metals' calculated surface energies exceed their liquids' measured surface tensions), were 1.3 J/m² too high on average, and their differences hardly beat predicting none (1.15 against 1.26 J/m²). The work functions of 41 faces, nearly all of elements, were 0.31 eV off, and 0.11 eV too low on average. Works between other compounds, and the distance, are unchecked. About a fifth of the library was added after this comparison: most of its magnets, ordered alloys and semimetals, every crystal of over 24 atoms, and those with Pr, Nd or a noble gas.", "properties": {"work of separation": {"bar": "missed, with an error in a change of 1.18 J/m², against a bar of 0.45 and 1.44 for predicting no change", "least_change_taken_as_resolved": "1.45 J/m²"}, "contact potential": {"bar": "missed, with an error in a change of 0.41 eV, against a bar of 0.30 and 0.82 for predicting no change", "least_change_taken_as_resolved": "0.45 eV"}}}, "warnings": ["Nothing tests how far the two crystals would react in time, or whether this interface could be grown. Other faces, endings or oxygen contents can give very different values."], "substrate": {"formula": "ThGe", "space_group": "Fm-3m", "lattice_lengths_A": [6.074, 6.074, 6.074], "face": "(100)", "cells_in_the_ending": 1, "outer_planes_before_relaxing": "ThGe, ThGe at 3.0 Å", "on_the_relaxed_bare_face": "each element's outermost atom lies at a depth of 0.0 Å for Ge and 0.1 Å for Th", "bare_work_function_eV": 3.88}, "film": {"formula": "Mo5Si3", "space_group": "I4/mcm", "lattice_lengths_A": [9.634, 9.634, 4.892], "face": "(100)", "cells_in_the_ending": 1, "outer_planes_before_relaxing": "Mo₂, Mo₂Si₂ at 0.7 Å, Mo₂ at 1.5 Å, Si₂ at 2.4 Å", "on_the_relaxed_bare_face": "each element's outermost atom lies at a depth of 0.0 Å for Mo and 0.2 Å for Si", "note": "The lattice lengths are the unstrained crystal's, and the bare levels the strained film's.", "bare_work_function_eV": 4.29}, "fit": "2 cells of Mo₅Si₃(100) on 5 of ThGe(100), with [001] along [01-3], in 92.2 Å² and 136 atoms; the film is strained by −0.3% and −1.8% in the plane and +0.8% along its normal", "values": {"work_of_separation_J_per_m2": 3.16, "shortest_distance_across_A": 2.48, "contact_potential_eV": 0.42}, "standard_errors": {}, "definitions": {"work_of_separation_J_per_m2": "The energy to part the interface into two relaxed slabs, with the film still strained.", "shortest_distance_across_A": "The shortest distance between an atom of the substrate and one of the film.", "contact_potential_eV": "The film's work function less the substrate's, on the bare faces that join."}, "search": ["the learned potential PET-MAD, with D3's dispersion, relaxed 48 placings of 3 pairs of endings, and has a work of separation of 3.31 J/m² for this one", "ThGe ends, before relaxing and in one cell of its face, in ThGe, ThGe at 3.0 Å", "Mo₅Si₃ ends, before relaxing and in one cell of its face, in Mo₂, Mo₂Si₂ at 0.7 Å, Mo₂ at 1.5 Å, Si₂ at 2.4 Å"], "other_endings": ["in the same DFT with Mo₅Si₃ ending in Si₂, Mo₂ at 0.5 Å, Mo₂ at 1.0 Å, Si₂ at 1.6 Å, which ranks 0.53 J/m² behind: contact potential +0.74 eV and work of separation 2.65 J/m², with a bare work function of 4.62 eV for Mo₅Si₃ and Si–Ge nearest across (its joined cell's furthest atom, of Ge, moved 0.27 Å)", "in the same DFT with Mo₅Si₃ ending in Mo₂, Si₂ at 1.0 Å, Mo₂ at 1.9 Å, Mo₂Si₂ at 2.7 Å, which ranks 0.66 J/m² behind: contact potential +0.34 eV and work of separation 2.29 J/m², with a bare work function of 4.22 eV for Mo₅Si₃ and Mo–Ge nearest across (its joined cell's furthest atom, of Th, moved 1.43 Å; less sure, for a rearranged joined cell)"], "bonding": "shortest distance across 2.48 Å (Mo–Ge, the film's atom first); contacts within 1.17 times their covalent radii and 0.7 Å of both atoms' shortest: Mo–Ge 10.8 per nm² at 2.48–3.06 Å, Si–Ge 1.1 per nm² at 2.55 Å, Si–Th 4.3 per nm² at 2.97–3.32 Å, Mo–Th 9.8 per nm² at 2.98–3.57 Å", "structure": {"cell_A": [[4.295, 8.59, 0.0], [-8.59, 4.295, 0.0], [0.0, 0.0, 38.4]], "symbols": "Th Ge Th Ge Th Ge Th Ge Th Ge Th Ge Th Ge Th Ge Th Ge Th Ge Th Ge Th Ge Th Ge Th Ge Th Ge Th Ge Th Ge Th Ge Th Ge Th Ge Si Si Mo Mo Mo Mo Si Si Mo Mo Mo Mo Si Si Mo Mo Si Si Mo Mo Mo Mo Si Si Mo Mo Mo Mo Si Si Mo Mo Si Si Mo Mo Mo Mo Si Si Mo Mo Mo Mo Si Si Mo Mo Si Si Mo Mo Mo Mo Si Si Mo Mo Mo Mo Si Si Mo Mo Si Si Mo Mo Mo Mo Si Si Mo Mo Mo Mo Si Si Mo Mo Si Si Mo Mo Mo Mo Si Si Mo Mo Mo Mo Si Si Mo Mo", "substrate_atoms": 40, "positions_from_the_learned_potential_A": [[-2.14, 6.44, 6.96], [-4.29, 4.29, 6.79], [-4.29, 4.3, 9.91], [-2.15, 6.45, 9.89], [-2.15, 6.44, 12.92], [-4.3, 4.34, 12.93], [-4.3, 4.11, 15.91], [-2.15, 6.44, 16.22], [-2.14, 10.74, 6.96], [-4.29, 8.59, 6.79], [-4.29, 8.59, 9.91], [-2.15, 10.74, 9.89], [-2.13, 10.73, 12.8], [-4.3, 8.58, 12.98], [-4.22, 8.7, 16.03], [-2.19, 10.77, 15.67], [-6.44, 6.44, 6.96], [-8.58, 4.29, 6.79], [-8.59, 4.3, 9.91], [-6.44, 6.45, 9.89], [-6.45, 6.45, 12.93], [0.0, 0.0, 12.97], [-4.29, 12.88, 15.98], [-6.37, 6.51, 16.27], [2.15, 6.44, 6.96], [0.01, 4.29, 6.79], [0.0, 4.3, 9.91], [2.15, 6.45, 9.89], [2.16, 6.43, 12.93], [0.01, 4.31, 12.98], [-0.07, 4.17, 16.04], [2.09, 6.37, 16.26], [-2.14, 2.15, 6.96], [0.01, 8.59, 6.79], [0.0, 8.59, 9.91], [-2.15, 2.15, 9.89], [-2.16, 2.16, 12.8], [0.01, 8.55, 12.93], [0.01, 8.75, 15.91], [-2.09, 2.09, 15.67], [0.89, 8.97, 31.6], [-5.15, 3.93, 31.61], [3.05, 7.85, 30.92], [-7.34, 5.0, 30.92], [-0.96, 7.2, 30.5], [-1.16, 9.99, 30.51], [1.25, 6.08, 30.12], [-3.38, 11.08, 30.11], [-3.54, 8.48, 29.13], [1.4, 8.7, 29.12], [-5.36, 10.73, 28.41], [-4.29, 12.88, 28.41], [-1.07, 8.59, 28.39], [-4.29, 2.15, 28.39], [-1.81, 2.24, 27.67], [-2.47, 10.64, 27.67], [-6.6, 4.64, 26.77], [2.32, 8.23, 26.77], [-4.4, 3.54, 26.24], [0.12, 9.33, 26.24], [-4.17, 11.48, 25.74], [2.04, 5.69, 25.74], [-1.98, 10.4, 25.18], [-0.16, 6.76, 25.19], [1.84, 8.47, 24.31], [-3.97, 8.7, 24.31], [0.01, 10.73, 23.56], [-1.07, 8.58, 23.57], [-4.29, 12.88, 23.56], [-5.36, 10.73, 23.56], [-2.9, 10.85, 22.85], [-1.38, 2.03, 22.85], [0.92, 8.94, 21.94], [-5.2, 3.93, 21.94], [3.09, 7.83, 21.41], [-7.37, 5.05, 21.41], [-0.96, 7.19, 20.9], [-1.16, 9.98, 20.89], [1.26, 6.08, 20.34], [-3.4, 11.03, 20.43], [-3.57, 8.51, 19.49], [1.38, 8.68, 19.47], [-5.36, 10.76, 18.68], [-4.29, 12.88, 18.94], [-1.13, 8.62, 18.68], [-4.29, 2.15, 18.62], [-1.83, 2.17, 18.13], [-2.46, 10.71, 18.12], [-1.26, 4.67, 31.6], [-3.0, 8.22, 31.61], [0.91, 3.56, 30.92], [-5.19, 9.29, 30.92], [-3.11, 2.91, 30.5], [-3.31, 5.69, 30.51], [-0.9, 1.78, 30.12], [-5.53, 6.79, 30.11], [-5.68, 4.19, 29.13], [-0.75, 4.4, 29.12], [-7.51, 6.44, 28.41], [-6.44, 8.58, 28.41], [-3.22, 4.3, 28.39], [-2.14, 6.44, 28.39], [0.34, 6.54, 27.67], [-4.62, 6.34, 27.67], [-4.45, 8.93, 26.77], [0.17, 3.94, 26.77], [-2.26, 7.84, 26.24], [-2.03, 5.04, 26.24], [-6.32, 7.18, 25.74], [-0.1, 1.4, 25.74], [-4.13, 6.11, 25.18], [-2.3, 2.47, 25.19], [-0.31, 4.18, 24.31], [-6.12, 4.4, 24.31], [-2.14, 6.44, 23.56], [-3.21, 4.29, 23.57], [-6.44, 8.59, 23.56], [-7.51, 6.44, 23.56], [-5.05, 6.55, 22.81], [0.77, 6.33, 22.81], [-1.23, 4.63, 21.94], [-3.05, 8.24, 21.94], [0.97, 3.56, 21.38], [-5.25, 9.32, 21.38], [-3.13, 2.9, 20.89], [-3.33, 5.68, 20.9], [-0.89, 1.85, 20.43], [-5.54, 6.8, 20.33], [-5.67, 4.19, 19.47], [-0.72, 4.37, 19.49], [-7.52, 6.42, 18.69], [-6.44, 8.59, 18.62], [-3.15, 4.26, 18.68], [-2.14, 6.44, 18.74], [0.25, 6.57, 18.08], [-4.53, 6.31, 18.08]], "relaxed_positions_A": [[-2.14, 6.44, 6.96], [-4.29, 4.29, 6.79], [-4.29, 4.3, 9.91], [-2.15, 6.45, 9.89], [-2.15, 6.44, 12.94], [-4.29, 4.33, 12.92], [-4.29, 4.13, 15.96], [-2.14, 6.44, 16.22], [-2.14, 10.74, 6.96], [-4.29, 8.59, 6.79], [-4.29, 8.59, 9.91], [-2.15, 10.74, 9.89], [-2.15, 10.74, 12.83], [-4.3, 8.58, 12.94], [-4.23, 8.67, 15.99], [-2.2, 10.79, 15.69], [-6.44, 6.44, 6.96], [-8.58, 4.29, 6.79], [-8.59, 4.3, 9.91], [-6.44, 6.45, 9.89], [-6.44, 6.46, 12.95], [0.0, 0.0, 12.94], [-4.29, 12.88, 15.99], [-6.39, 6.54, 16.29], [2.15, 6.44, 6.96], [0.01, 4.29, 6.79], [0.0, 4.3, 9.91], [2.15, 6.45, 9.89], [2.15, 6.43, 12.95], [0.01, 4.31, 12.94], [-0.06, 4.21, 15.99], [2.11, 6.35, 16.29], [-2.14, 2.15, 6.96], [0.01, 8.59, 6.79], [0.0, 8.59, 9.91], [-2.15, 2.15, 9.89], [-2.14, 2.15, 12.83], [-0.0, 8.56, 12.92], [-0.0, 8.75, 15.96], [-2.09, 2.09, 15.69], [0.88, 8.97, 31.64], [-5.15, 3.93, 31.65], [3.05, 7.86, 30.96], [-7.34, 5.0, 30.96], [-0.96, 7.21, 30.54], [-1.16, 9.99, 30.55], [1.24, 6.08, 30.16], [-3.38, 11.08, 30.15], [-3.54, 8.48, 29.17], [1.4, 8.7, 29.16], [-5.36, 10.73, 28.45], [-4.29, 12.88, 28.45], [-1.07, 8.59, 28.43], [-4.29, 2.15, 28.43], [-1.81, 2.25, 27.71], [-2.48, 10.64, 27.71], [-6.6, 4.64, 26.81], [2.31, 8.24, 26.81], [-4.41, 3.55, 26.28], [0.12, 9.33, 26.28], [-4.18, 11.48, 25.78], [2.04, 5.69, 25.78], [-1.98, 10.4, 25.23], [-0.16, 6.77, 25.23], [1.84, 8.48, 24.36], [-3.97, 8.7, 24.35], [0.01, 10.73, 23.6], [-1.07, 8.59, 23.61], [-4.29, 12.88, 23.6], [-5.36, 10.74, 23.6], [-2.9, 10.84, 22.88], [-1.39, 2.05, 22.88], [0.91, 8.95, 21.98], [-5.19, 3.93, 21.98], [3.08, 7.83, 21.45], [-7.36, 5.05, 21.45], [-0.91, 7.17, 20.94], [-1.17, 10.0, 20.9], [1.32, 6.05, 20.33], [-3.4, 11.04, 20.47], [-3.59, 8.51, 19.5], [1.4, 8.67, 19.49], [-5.32, 10.75, 18.67], [-4.29, 12.88, 18.96], [-1.14, 8.62, 18.7], [-4.29, 2.15, 18.62], [-1.82, 2.17, 18.15], [-2.46, 10.71, 18.15], [-1.26, 4.67, 31.64], [-3.0, 8.23, 31.65], [0.9, 3.56, 30.96], [-5.19, 9.3, 30.96], [-3.11, 2.91, 30.54], [-3.31, 5.69, 30.55], [-0.9, 1.79, 30.16], [-5.53, 6.79, 30.15], [-5.69, 4.19, 29.17], [-0.75, 4.4, 29.16], [-7.51, 6.44, 28.45], [-6.44, 8.59, 28.45], [-3.22, 4.3, 28.43], [-2.14, 6.45, 28.43], [0.34, 6.54, 27.71], [-4.62, 6.34, 27.71], [-4.45, 8.94, 26.81], [0.17, 3.94, 26.81], [-2.26, 7.84, 26.28], [-2.03, 5.04, 26.28], [-6.32, 7.18, 25.78], [-0.11, 1.4, 25.78], [-4.13, 6.11, 25.23], [-2.31, 2.47, 25.23], [-0.31, 4.18, 24.36], [-6.12, 4.4, 24.35], [-2.14, 6.44, 23.6], [-3.22, 4.29, 23.61], [-6.44, 8.59, 23.6], [-7.51, 6.44, 23.6], [-5.04, 6.56, 22.81], [0.76, 6.33, 22.81], [-1.26, 4.64, 21.97], [-3.03, 8.24, 21.97], [0.94, 3.57, 21.43], [-5.22, 9.31, 21.43], [-3.12, 2.88, 20.9], [-3.37, 5.71, 20.94], [-0.88, 1.84, 20.47], [-5.6, 6.83, 20.33], [-5.68, 4.21, 19.49], [-0.7, 4.37, 19.5], [-7.56, 6.43, 18.67], [-6.44, 8.59, 18.5], [-3.14, 4.26, 18.7], [-2.14, 6.44, 18.77], [0.24, 6.55, 18.13], [-4.52, 6.33, 18.13]], "largest_force_eV_per_A": 0.062}, "run_times": ["structure search with the learned potential PET-MAD and D3 (136 atoms): 336 s on 16 vCPUs (AMD EPYC).", "r²SCAN+rVV10 relaxation of a slab in our DFT code, 7 runs (40 to 136 atoms): 39 to 406 s each on 16 vCPUs (AMD EPYC).", "r²SCAN+rVV10 single point of a slab in our DFT code, 6 runs (40 to 136 atoms): 73 to 411 s each on 16 vCPUs (AMD EPYC).", "r²SCAN+rVV10 single point of a slab in our DFT code (136 atoms): 198 s on 60 vCPUs (Intel Xeon)."]}